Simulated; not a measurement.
{"title": "On HfF₄(100), one Hf atom takes 4 HCOO in exchange for the surface's halide", "sort": "ligand exchange", "process": "A model of a step in thermal atomic layer etching. Materials and reagents are varied systematically, so this pair needn't be a known or workable etch.", "surface": "HfF₄(100). The reacting atom is one of the top Hf atoms, chosen for its low coordination. It starts with 6 F as neighbours, of which 1 F is terminal.", "notation": "Each energy is that of its equation's right side less the left, so it's negative where energy is released. What isn't in square brackets is a gas.", "series": [{"series": "On fluorides and fluorinated surfaces, a metal atom takes 4 HCOO in exchange for the surface's halide", "what_changes": "the surface", "here": "HfF₄(100)"}, {"series": "On surfaces of HfF₄, a metal atom takes 4 HCOO in exchange for the surface's halide", "what_changes": "the face or the site", "here": "HfF₄(100)"}, {"series": "On HfF₄(100), one Hf atom takes 4 of an anionic ligand in exchange for the surface's halide", "what_changes": "the ligand", "here": "HCOO"}, {"series": "On HfF₄(100), one Hf atom takes one HCOO after another", "what_changes": "their number", "here": 4}, {"series": "On fluorides and fluorinated surfaces, a metal atom takes as many HCOO as its valence", "what_changes": "the surface", "here": "HfF₄(100)"}], "method": {"slab": "The slab was cut from the crystal, at r²SCAN+rVV10's lattice, as a stoichiometric and nonpolar one whose ending the learned potential PET-MAD chose. Both its sides were relaxed in r²SCAN+rVV10 before its lowest atoms were held. For this record DFT relaxed all but the 54 held atoms of the slab's 160 (Hf₃₂F₁₂₈), in a periodic cell of 12.51 by 12.51 Å at 104° (1.52 nm²) that is 32.5 Å high.", "dft": "Plane-wave PAW DFT in our DFT code, with a cutoff of 570 eV (around which the plane waves fade out), the Γ point alone, Gaussian smearing of 0.02 eV and a dipole correction. Each gas is one molecule in a box, at the same cutoff. Structures were converged on r²SCAN+rVV10's own forces, to 0.03 eV/Å unless a doubt says otherwise, by our optimiser, in which a learned potential only chooses the next point. Each energy is then a single point with a search for lower electronic states, magnetic ones included. The values in HSE06-D3(BJ), rev-vdW-DF2, RPBE and ωB97M-V are such single points on r²SCAN+rVV10's structures, and not those methods' own minima or saddles. RPBE has no dispersion term, so can put a state that dispersion binds, as it does a large adsorbed molecule, far too high.", "search": "Each changed surface was searched with the potential PET-MAD-S 1.6, learned from r²SCAN without spin, with D3(BJ) added, in 432 to 480 relaxations from random starts, short hot dynamics, ligands placed anew and hops of anions. Only forms in which every ligand is whole and bonded to the reacting atom, and no other metal atom has moved by over 1.6 Å, were counted. Those counts include a deeper search, from new starts and with more moves of anions, for the surface with 3 HCOO on its Hf atom and 3 F fewer, the surface with 4 HCOO on its Hf atom and 4 F fewer and the surface without its Hf atom and 4 F. The vacancy was also searched without the limit on moves, which gained 0.1 eV at most. Molecules' shapes and spins were searched with the learned potential OrbMol-v2. DFT relaxed the lowest one or few of each, and its own lowest is given. A lower form may exist.", "crystal": "The bulk crystal is HfF₄ in the space group C2/c, relaxed in r²SCAN+rVV10, with a 3×3×4 mesh of k-points."}, "known_errors": ["This sort missed our check against the temperatures at which chlorosilanes and TiCl₄ begin to etch fluoride powders, which tests only an order. Over 17 cases, the energy of an atom's whole removal from one flat face in r²SCAN+rVV10 put 28 of 38 like pairs (74%) in the measured order, where the mark was 75% and chance gives 50%. Those cases rest on seven slabs, and no other ligand or sort of surface was tested.", "A search with twice the effort and another seed led DFT to a form of one of the changed surfaces over 0.1 eV lower in 11 of 46 repeated cases (by up to 1.33 eV). Those repeats were made without any deeper search. On halides, slabs with 1.5 to 2.1 times the atoms changed 12 cases' energies by 0.076 eV on average (2.1% of their mean size), and by at most 0.22. VASP, on the same structures and where it found the same total moments, changed 26 cases' energies by 0.035 eV on average (1.3% of their mean size), and by at most 0.18. A finer k-mesh changed 24 cases' energies by 0.007 eV on average (0.2% of their mean size), and by at most 0.08.", "With two or more ligands on the atom, one search alone can miss a far lower form. ", "Molecules and crystals passed our check of the changes between like cases, against measured or tabulated enthalpies, which include the vibrations that these energies lack. r²SCAN+rVV10's mean errors, with their shares of the enthalpies' mean size, were 0.17 eV (5%) for 19 sublimations of halides, 0.10 eV (9%) for 13 gaseous dimers and adducts, 0.31 eV (33%) for 9 gas reactions that each exchange two to four F for Cl (half of it from InF₃ alone) and 0.33 eV (35%) for 4 reactions that form gaseous acetylacetonates. In the first two groups its values mostly lie above the enthalpies. On r²SCAN+rVV10's structures the four shares were 4, 8, 50 and 52% in HSE06-D3(BJ); 11, 10, 39 and 46% in rev-vdW-DF2; 43, 42, 41 and 53% in RPBE; 4, 5, 35 and 24% in ωB97M-V.", "Energies are electronic ones, extrapolated to no smearing, with no zero-point, thermal or entropy terms and no spin–orbit coupling. They hold for this slab and coverage, and the slab's size wasn't varied for this case.", "These are differences between minima. No barrier was calculated, nor any decomposition of the ligands, and each gas is the one written molecule, though some would condense or form larger ones."], "values": [{"quantity": "energy to take up the last ligand from its acid", "definition": "[the surface with 3 HCOO on its Hf atom and 3 F fewer] + HCOOH → [the surface with 4 HCOO on its Hf atom and 4 F fewer] + HF", "eV": {"r²SCAN+rVV10": 0.64, "HSE06-D3(BJ)": 0.79, "rev-vdW-DF2": 0.72, "RPBE": 1.35, "ωB97M-V": 0.57}, "agreement": "The 4 methods with dispersion agree on the sign, and span 0.22 eV, or 34% of r²SCAN+rVV10's value. RPBE, without dispersion, has the same sign as r²SCAN+rVV10."}, {"quantity": "energy for the atom to leave with its ligands", "definition": "[the surface with 4 HCOO on its Hf atom and 4 F fewer] → [the surface without its Hf atom and 4 F] + Hf(HCOO)₄", "eV": {"r²SCAN+rVV10": 4.89, "HSE06-D3(BJ)": 4.28, "rev-vdW-DF2": 3.65, "RPBE": 0.11, "ωB97M-V": 5.07}, "agreement": "The 4 methods with dispersion agree on the sign, and span 1.42 eV, or 29% of r²SCAN+rVV10's value. RPBE, without dispersion, has the same sign as r²SCAN+rVV10."}, {"quantity": "energy for the atom to leave as its plain halide", "definition": "[the starting surface] → [the surface without its Hf atom and 4 F] + HfF₄", "eV": {"r²SCAN+rVV10": 3.65, "HSE06-D3(BJ)": 3.23, "rev-vdW-DF2": 2.69, "RPBE": 0.81, "ωB97M-V": 3.69}, "agreement": "The 4 methods with dispersion agree on the sign, and span 1.00 eV, or 27% of r²SCAN+rVV10's value. RPBE, without dispersion, has the same sign as r²SCAN+rVV10."}, {"quantity": "energy of the whole removal from this site", "definition": "[the starting surface] + 4 HCOOH → [the surface without its Hf atom and 4 F] + Hf(HCOO)₄ + 4 HF", "eV": {"r²SCAN+rVV10": 4.24, "HSE06-D3(BJ)": 3.96, "rev-vdW-DF2": 3.61, "RPBE": 2.51, "ωB97M-V": 4.17}, "agreement": "The 4 methods with dispersion agree on the sign, and span 0.63 eV, or 15% of r²SCAN+rVV10's value. RPBE, without dispersion, has the same sign as r²SCAN+rVV10."}, {"quantity": "energy of the whole removal from the bulk crystal", "definition": "[one Hf atom's share of the bulk crystal] + 4 HCOOH → Hf(HCOO)₄ + 4 HF", "eV": {"r²SCAN+rVV10": 3.32, "HSE06-D3(BJ)": 3.12, "rev-vdW-DF2": 2.89, "RPBE": 2.19, "ωB97M-V": 3.25}, "agreement": "The 4 methods with dispersion agree on the sign, and span 0.43 eV, or 13% of r²SCAN+rVV10's value. RPBE, without dispersion, has the same sign as r²SCAN+rVV10."}], "notes": ["In the search for the surface with 4 HCOO on its Hf atom and 4 F fewer, the learned potential met a form 0.71 eV below its own lowest, in which a ligand was no longer bonded to the reacting atom, and which DFT didn't calculate. That form was passed over, so the state may be metastable."], "states": {"about": "All of these are r²SCAN+rVV10's, unless a key names another method. An atom's number is its place in the cell, and a bonded neighbour is any atom within about 1.3 times the sum of the covalent radii. A slab's gap and edges are those of the whole thin slab at its k-points, surface states and underside included, so they aren't the material's own. Where a molecule has no bound empty level, its LUMO is a state of its box. The dipole is the whole cell's, and is positive where its positive end is on top. Numbers differ from state to state. Positions are those of the reacting atom, its ligands and their bonded neighbours, or of the atoms around a vacancy, with the vacuum along +z.", "each": [{"state": "the starting surface", "formula": "Hf₃₂F₁₂₈", "bonded_neighbours_Å": {"Hf30": "F148 1.87, F128 2.01, F134 2.02, F117 2.02, F139 2.04, F109 2.11"}, "bonds_that_tie_it_to_the_surface_Å": {"Hf30": [2.01, 2.02, 2.02, 2.04, 2.11]}, "bader_charges_e": {"Hf30": 2.91}, "gap_eV": {"r²SCAN+rVV10": 6.05, "HSE06-D3(BJ)": 7.61}, "band_edges_from_the_vacuum_eV": {"r²SCAN+rVV10": {"highest_filled": -10.83, "lowest_empty": -4.78}, "HSE06-D3(BJ)": {"highest_filled": -11.99, "lowest_empty": -4.38}}, "dipole_e_Å": 0.0, "positions_Å": "Hf30 4.20 6.51 17.83; F109 5.38 6.00 16.17; F117 4.10 4.52 18.15; F128 5.95 7.34 18.35; F134 3.69 8.34 17.14; F139 2.76 6.08 16.46; F148 3.32 6.80 19.46"}, {"state": "the surface with 3 HCOO on its Hf atom and 3 F fewer", "formula": "Hf₃₂C₃H₃O₆F₁₂₅", "other_starts_relaxed_by_dft_lie_higher_by_eV": [0.44], "bonded_neighbours_Å": {"Hf30": "F134 2.06, F117 2.10, F141 2.11, F109 2.12, F139 2.14, O166 2.11, O158 2.12, O164 2.18"}, "bonds_that_tie_it_to_the_surface_Å": {"Hf30": [2.06, 2.1, 2.11, 2.12, 2.14]}, "ligands'_bonds_to_metal_atoms_Å": ["HCOO: O158–Hf30 2.12, O160–Hf24 2.15", "HCOO: O162–Hf29 2.05, O164–Hf30 2.18", "HCOO: O166–Hf30 2.11, O168–Hf21 2.14"], "rise_from_its_starting_place_Å": 0.06, "bader_charges_e": {"Hf30": 2.93, "O158": -1.26, "O160": -1.27, "O162": -1.26, "O164": -1.24, "O166": -1.26, "O168": -1.26, "sum over the ligands": -1.99}, "gap_eV": {"r²SCAN+rVV10": 5.07, "HSE06-D3(BJ)": 6.48}, "dipole_e_Å": 0.86}, {"state": "the surface with 4 HCOO on its Hf atom and 4 F fewer", "formula": "Hf₃₂C₄H₄O₈F₁₂₄", "other_starts_relaxed_by_dft_lie_higher_by_eV": [0.25, 0.32, 0.41], "bonded_neighbours_Å": {"Hf30": "F117 2.08, F133 2.12, F140 2.15, F109 2.16, F138 2.27, O163 2.17, O165 2.18, O157 2.18, O169 2.36"}, "bonds_that_tie_it_to_the_surface_Å": {"Hf30": [2.08, 2.12, 2.15, 2.16, 2.27]}, "ligands'_bonds_to_metal_atoms_Å": ["HCOO: O157–Hf30 2.18, O159–Hf24 2.13", "HCOO: O161–Hf29 2.07, O163–Hf30 2.17", "HCOO: O165–Hf30 2.18, O167–Hf21 2.11", "HCOO: O169–Hf30 2.36, O171–Hf24 2.06"], "rise_from_its_starting_place_Å": 0.14, "bader_charges_e": {"Hf30": 2.94, "O157": -1.25, "O159": -1.28, "O161": -1.26, "O163": -1.24, "O165": -1.27, "O167": -1.25, "O169": -1.24, "O171": -1.25, "sum over the ligands": -2.69}, "gap_eV": {"r²SCAN+rVV10": 4.72, "HSE06-D3(BJ)": 6.09}, "band_edges_from_the_vacuum_eV": {"r²SCAN+rVV10": {"highest_filled": -8.21, "lowest_empty": -3.48}, "HSE06-D3(BJ)": {"highest_filled": -9.1, "lowest_empty": -3.01}}, "dipole_e_Å": 1.11, "positions_Å": "Hf21 7.60 8.67 17.89; Hf24 2.92 2.82 17.73; Hf29 2.66 10.05 16.94; Hf30 4.25 6.47 17.97; F109 5.42 6.10 16.19; F117 4.14 4.44 17.52; F133 3.41 8.16 17.01; F138 2.87 5.99 16.24; F140 5.69 8.05 17.70; O157 2.17 6.47 18.62; C158 1.37 5.52 18.76; O159 1.57 4.32 18.43; H160 0.39 5.75 19.19; O161 3.17 9.84 18.94; C162 3.69 9.05 19.79; O163 4.08 7.89 19.60; H164 3.81 9.46 20.80; O165 6.13 5.67 18.72; C166 7.34 5.81 19.02; O167 8.06 6.82 18.81; H168 7.84 4.95 19.51; O169 4.00 5.22 19.96; C170 3.94 4.05 20.35; O171 3.59 3.02 19.67; H172 4.21 3.83 21.39"}, {"state": "HCOOH", "formula": "CH₂O₂", "bonded_neighbours_Å": {"H1": "O2 0.97"}, "bader_charges_e": {"H1": 0.59, "O4": -1.21}}, {"state": "HF", "formula": "HF", "bonded_neighbours_Å": {"H1": "F2 0.92"}, "bader_charges_e": {"H1": 0.72, "F2": -0.72}}, {"state": "the surface without its Hf atom and 4 F", "formula": "Hf₃₁F₁₂₄", "other_starts_relaxed_by_dft_lie_higher_by_eV": [0.05, 0.13, 0.31], "bonded_neighbours_Å": {"F136": "Hf30 1.91", "F115": "Hf24 1.88", "Hf21": "F126 1.88, F138 1.89, F108 2.01, F109 2.11, F125 2.13, F112 2.14", "Hf24": "F115 1.88, F140 1.89, F141 2.03, F116 2.07, F121 2.11, F130 2.13", "Hf29": "F143 1.86, F129 2.03, F123 2.05, F128 2.06, F127 2.06, F137 2.08", "Hf22": "F52 2.02, F50 2.03, F112 2.04, F53 2.04, F45 2.08, F118 2.08, F111 2.09", "F126": "Hf21 1.88", "Hf25": "F139 1.88, F131 1.91, F122 2.13, F141 2.14, F117 2.15, F114 2.16, F108 2.20"}, "gap_eV": {"r²SCAN+rVV10": 5.8, "HSE06-D3(BJ)": 7.39}, "dipole_e_Å": -0.1, "positions_Å": "Hf21 -1.84 -3.47 17.81; Hf22 -2.16 -6.42 15.01; Hf24 2.93 2.53 17.92; Hf25 -0.41 0.39 17.89; Hf29 2.57 10.26 16.90; F115 2.97 4.06 19.01; F126 -1.27 -4.56 19.22; F136 2.88 6.15 16.21"}, {"state": "Hf(HCOO)₄", "formula": "HfC₄H₄O₈", "other_starts_relaxed_by_dft_lie_higher_by_eV": [0.0], "bonded_neighbours_Å": {"Hf1": "8 O at 2.19 to 2.20, C11 2.55, C7 2.55, C15 2.55, C3 2.55"}, "bader_charges_e": {"Hf1": 2.75, "O2": -1.24, "O4": -1.22, "O6": -1.22, "O8": -1.24, "O10": -1.22, "O12": -1.24, "O14": -1.24, "O16": -1.22}, "homo_lumo_gap_eV": {"r²SCAN+rVV10": 5.24, "HSE06-D3(BJ)": 6.6}, "positions_Å": "Hf1 8.20 7.63 9.77; O2 6.32 7.29 10.85; C3 6.89 6.46 11.62; O4 8.12 6.22 11.47; H5 6.32 5.97 12.42; O6 6.88 7.64 8.01; C7 7.12 6.42 7.80; O8 7.91 5.80 8.59; H9 6.66 5.89 6.96; O10 10.28 6.92 9.85; C11 10.58 7.66 8.87; O12 9.68 8.38 8.34; H13 11.60 7.68 8.47; O14 8.89 9.03 11.31; C15 8.20 9.96 10.79; O16 7.51 9.72 9.76; H17 8.21 10.96 11.23"}, {"state": "HfF₄", "formula": "HfF₄", "bonded_neighbours_Å": {"Hf1": "F5 1.89, F2 1.89, F4 1.89, F3 1.89"}, "bader_charges_e": {"Hf1": 2.78, "F5": -0.69}}]}, "run_times": ["r²SCAN+rVV10 relaxation in our DFT code, with the learned potential PET-MAD choosing the steps, 15 runs (155 to 172 atoms): 59 to 175 s each on 16 vCPUs (AMD EPYC).", "r²SCAN+rVV10 single point in our DFT code, with a search for lower electronic states, 15 runs (155 to 172 atoms): 144 to 2,993 s each on 16 vCPUs (AMD EPYC, Intel Xeon).", "search for low forms with the learned potential PET-MAD and D3(BJ), 9 runs (155 to 172 atoms): 1,654 to 5,680 s each on 16 vCPUs (AMD EPYC, Intel Xeon).", "search for low forms with the learned potential PET-MAD and D3(BJ), 3 runs (155 to 160 atoms): 2,916 to 3,122 s each on 32 vCPUs (AMD EPYC).", "rev-vdW-DF2 single point in our DFT code, with a search for lower electronic states, 5 runs (155 to 172 atoms): 68 to 249 s each on 16 vCPUs (AMD EPYC, AMD EPYC 9755).", "RPBE single point in our DFT code, with a search for lower electronic states, 5 runs (155 to 172 atoms): 55 to 84 s each on 16 vCPUs (AMD EPYC).", "HSE06-D3(BJ) single point in our DFT code, with a search for lower electronic states, 2 runs (155 to 160 atoms): 26 to 29 s each on one H200.", "ωB97M-V single point in our DFT code, with a search for lower electronic states, 2 runs (155 to 160 atoms): 72 to 75 s each on one H200.", "HSE06-D3(BJ) single point in our DFT code, with a search for lower electronic states, 2 runs (155 to 169 atoms): 26 to 44 s each on one H100.", "ωB97M-V single point in our DFT code, with a search for lower electronic states, 3 runs (155 to 172 atoms): 77 to 105 s each on one H100.", "HSE06-D3(BJ) single point in our DFT code, with a search for lower electronic states (172 atoms): 962 s on 16 vCPUs (AMD EPYC).", "a run of our DFT code that needed more memory (172 atoms): 2,024 s on 16 vCPUs (Intel Xeon).", "search for a molecule's low forms with the learned potential OrbMol-v2, 4 runs (2 to 17 atoms): 11 to 76 s each on 8 vCPUs (AMD EPYC, Intel Xeon).", "r²SCAN+rVV10 relaxation of a molecule in our DFT code, with the learned potential OrbMol-v2 choosing the steps, 5 runs (2 to 17 atoms): 12 to 52 s each on 16 vCPUs (AMD EPYC).", "r²SCAN+rVV10 single point of a molecule in our DFT code, with a search for lower electronic states, 3 runs (2 to 5 atoms): 32 to 57 s each on 8 vCPUs (AMD EPYC).", "rev-vdW-DF2 single point of a molecule in our DFT code, with a search for lower electronic states, 3 runs (2 to 5 atoms): 18 to 22 s each on 8 vCPUs (AMD EPYC).", "RPBE single point of a molecule in our DFT code, with a search for lower electronic states, 3 runs (2 to 5 atoms): 9 to 13 s each on 8 vCPUs (AMD EPYC).", "HSE06-D3(BJ) single point of a molecule in our DFT code, with a search for lower electronic states, 2 runs (2 to 5 atoms): 19 to 28 s each on 8 vCPUs (AMD EPYC).", "ωB97M-V single point of a molecule in our DFT code, with a search for lower electronic states, 2 runs (2 to 5 atoms): 66 to 72 s each on 8 vCPUs (AMD EPYC).", "r²SCAN+rVV10 single point of a molecule in our DFT code, with a search for lower electronic states, 2 runs (17 atoms): 47 to 55 s each on 16 vCPUs (AMD EPYC).", "rev-vdW-DF2 single point of a molecule in our DFT code, with a search for lower electronic states (17 atoms): 29 s on 16 vCPUs (AMD EPYC).", "RPBE single point of a molecule in our DFT code, with a search for lower electronic states (17 atoms): 20 s on 16 vCPUs (AMD EPYC).", "HSE06-D3(BJ) single point of a molecule in our DFT code, with a search for lower electronic states, 2 runs (5 to 17 atoms): 11 s each on one H200.", "ωB97M-V single point of a molecule in our DFT code, with a search for lower electronic states, 2 runs (5 to 17 atoms): 17 to 30 s each on one H100.", "r²SCAN+rVV10 single point of the bulk crystal in our DFT code, with a search for lower electronic states (30 atoms): 32 s on 16 vCPUs (AMD EPYC).", "rev-vdW-DF2 single point of the bulk crystal in our DFT code, with a search for lower electronic states (30 atoms): 13 s on 16 vCPUs (AMD EPYC).", "RPBE single point of the bulk crystal in our DFT code, with a search for lower electronic states (30 atoms): 12 s on 16 vCPUs (AMD EPYC).", "HSE06-D3(BJ) single point of the bulk crystal in our DFT code, with a search for lower electronic states (30 atoms): 26 s on one H200.", "ωB97M-V single point of the bulk crystal in our DFT code, with a search for lower electronic states (30 atoms): 43 s on one H200."]}